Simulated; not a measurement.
{"series": "Loss of X from NHX2 as a radical, in the gas", "what_changes": "the ligand X", "about": "These values are gathered from the members' own records, and the series may have further members that aren't given here. A pair of members is compared in the methods that have both. The methods disagree on it if two put it in opposite orders, each by more than any stated margin, and it's otherwise too close to tell if one is within that margin. Signs are counted likewise. A percentage is null where the mean size is within the margin. Agreement between methods doesn't show that they're right.", "quantities": [{"quantity": "the reaction's enthalpy at 298 K, in kJ/mol", "methods_and_checks": ["Single points, in Gaussian bases, on PBE0-D3(BJ) structures, with shared vibrational and spin–orbit terms. CCSD(T) is in a triple-zeta basis, with MP2's correction to quadruple zeta. A member may never have been made. The check that follows covers only the members that are marked as within it. On 36 measured main-group bond enthalpies (nearly all to H, halogens or alkyls, and none of them to Ga or In), ωB97M-V is off by a mean of 10 kJ/mol (3.1%), and passes the marks that were set beforehand."], "members": [{"member": "NHCl2 (X = Cl)", "ωB97M-V": 201.2, "PBE0-D3(BJ)": 193.9, "r²SCAN-D4": 186.6, "ωB97M(2)": 198.5, "CCSD(T)": 193.6}, {"member": "NHBr2 (X = Br)", "ωB97M-V": 155.7, "PBE0-D3(BJ)": 156.9, "r²SCAN-D4": 151.7, "ωB97M(2)": 164.4, "CCSD(T)": 161.0}, {"member": "NHI2 (X = I)", "ωB97M-V": 127.2, "PBE0-D3(BJ)": 127.7, "r²SCAN-D4": 117.3, "ωB97M(2)": 139.0, "CCSD(T)": 135.6}], "agreement": {"margin": 4.0, "all methods": {"on_each_member's_sign": {"agree": 3, "disagree": 0}, "on_each_pair's_order": {"agree": 3, "disagree": 0}}, "PBE0-D3(BJ) against ωB97M-V": {"on_each_member's_sign": {"agree": 3, "disagree": 0}, "on_each_pair's_order": {"agree": 3, "disagree": 0}, "mean_difference": -1.87, "mean_absolute_difference_as_percent_of_the_mean_size": 1.9, "mean_absolute_difference_in_changes_between_members_as_percent_of_their_mean_size": 11.5}, "r²SCAN-D4 against ωB97M-V": {"on_each_member's_sign": {"agree": 3, "disagree": 0}, "on_each_pair's_order": {"agree": 3, "disagree": 0}, "mean_difference": -9.5, "mean_absolute_difference_as_percent_of_the_mean_size": 5.9, "mean_absolute_difference_in_changes_between_members_as_percent_of_their_mean_size": 14.3}, "ωB97M(2) against ωB97M-V": {"on_each_member's_sign": {"agree": 3, "disagree": 0}, "on_each_pair's_order": {"agree": 3, "disagree": 0}, "mean_difference": 5.93, "mean_absolute_difference_as_percent_of_the_mean_size": 4.8, "mean_absolute_difference_in_changes_between_members_as_percent_of_their_mean_size": 19.6}, "CCSD(T) against ωB97M-V": {"on_each_member's_sign": {"agree": 3, "disagree": 0}, "on_each_pair's_order": {"agree": 3, "disagree": 0}, "mean_difference": 2.03, "mean_absolute_difference_as_percent_of_the_mean_size": 4.4, "mean_absolute_difference_in_changes_between_members_as_percent_of_their_mean_size": 21.6}}}, {"quantity": "the length of the bond that breaks, in Å", "methods_and_checks": ["Relaxed in PBE0-D3(BJ), in the DFT code. On 33 measured gas-phase bond lengths, PBE0-D3(BJ) is off by a mean of 0.009 Å (0.5%), and passes the marks that were set beforehand."], "members": [{"member": "NHCl2 (X = Cl)", "PBE0-D3(BJ)": 1.735}, {"member": "NHBr2 (X = Br)", "PBE0-D3(BJ)": 1.892}, {"member": "NHI2 (X = I)", "PBE0-D3(BJ)": 2.07}]}]}